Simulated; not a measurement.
{"series": "Al(CH3CH(CH2)CH3)2* + Ti(CH3)Cl3* → Al(CH3CH(CH2)CH3)2Cl* + Ti(CH3)Cl2* (CH3CH(CH2)CH3 is isobutyl, C4H9), on the clean faces of conductors", "what_changes": "the face", "about": "These values are gathered from the members' own records, and the series may have further members that aren't given here. A pair of members is compared in the methods that have both. The methods disagree on it if two put it in opposite orders, each by more than any stated margin, and it's otherwise too close to tell if one is within that margin. Signs are counted likewise. A percentage is null where the mean size is within the margin. Agreement between methods doesn't show that they're right.", "quantities": [{"quantity": "the reaction's energy, in eV", "methods_and_checks": ["Plane-wave PAW DFT. rev-vdW-DF2 made the structures and vibrations, from starts that learned potentials proposed, and r²SCAN+rVV10, optB88-vdW and RPBE are single points on those structures. optB88-vdW is close kin to rev-vdW-DF2, so their agreement shows little, and RPBE has no dispersion, so it binds large fragments too weakly. A star marks what is adsorbed. Each fragment is alone in its cell on a clean face, where a film that grows is crowded and rough. Energies are electronic, with no zero-point energy unless they say so. Against 9 binding energies of H, O and small molecules on Ru, Rh and Ir, derived from measurements, the mean absolute error was 0.33 eV (29% of the mean size) in rev-vdW-DF2, 0.49 (43%) in r²SCAN+rVV10, 0.33 (29%) in optB88-vdW and 0.29 (25%) in RPBE. In rev-vdW-DF2, all of them were too strong. RPBE's error is mostly that of NH₃ and two alkanes, which it binds too weakly or not at all. In rev-vdW-DF2, 7 differences between them of over 0.2 eV (0.61 on average) were 25% off, and 100% had the right sign. So rev-vdW-DF2 missed our pass mark (0.2 eV and 25%, with differences under 50% off and 85% right in sign). Trends between faces are barely tested. No measured case had a halogen, a precursor or a large ligand, or was on Mo or a compound. In all 26 whole reactions that were checked against tabulated enthalpies (of metal halides, carbonyls and RuO₄), all four methods put the way from the gaseous precursor to the film too far uphill, by a mean 1.6 to 1.9 eV a molecule (47% to 57% of the mean size). Their spread doesn't show this error, and how it's shared among the steps is unknown."], "members": [{"member": "Al₃Ti(110)", "note": "Ti(CH3)Cl2* has a moment in r²SCAN+rVV10 that differs from rev-vdW-DF2's by over 2 μB, so that energy may include the slab's own magnetism.", "rev-vdW-DF2": 0.3, "r²SCAN+rVV10": 0.15, "optB88-vdW": 0.32, "RPBE": 0.41}, {"member": "γ-TiAl(110)", "note": "Ti(CH3)Cl2* has a moment, but r²SCAN+rVV10 would make the whole slab a magnet. So that method ran without spin, and its energy includes rev-vdW-DF2's change with spin, of -0.01 eV. Ti(CH3)Cl2* has a moment in RPBE that differs from rev-vdW-DF2's by over 2 μB, so that energy may include the slab's own magnetism.", "rev-vdW-DF2": 0.32, "r²SCAN+rVV10": 0.37, "optB88-vdW": 0.31, "RPBE": 0.26}], "agreement": {"margin": 0.05, "all methods but RPBE": {"on_each_member's_sign": {"agree": 2, "disagree": 0}, "on_each_pair's_order": {"agree": 0, "disagree": 0, "too_close_to_tell": 1}}, "all methods": {"on_each_member's_sign": {"agree": 2, "disagree": 0}, "on_each_pair's_order": {"agree": 0, "disagree": 1}}, "r²SCAN+rVV10 against rev-vdW-DF2": {"on_each_member's_sign": {"agree": 2, "disagree": 0}, "on_each_pair's_order": {"agree": 0, "disagree": 0, "too_close_to_tell": 1}, "mean_difference": -0.05, "mean_absolute_difference_as_percent_of_the_mean_size": 32.3, "mean_absolute_difference_in_changes_between_members_as_percent_of_their_mean_size": null}, "optB88-vdW against rev-vdW-DF2": {"on_each_member's_sign": {"agree": 2, "disagree": 0}, "on_each_pair's_order": {"agree": 0, "disagree": 0, "too_close_to_tell": 1}, "mean_difference": 0.005, "mean_absolute_difference_as_percent_of_the_mean_size": 4.8, "mean_absolute_difference_in_changes_between_members_as_percent_of_their_mean_size": null}, "RPBE against rev-vdW-DF2": {"on_each_member's_sign": {"agree": 2, "disagree": 0}, "on_each_pair's_order": {"agree": 0, "disagree": 0, "too_close_to_tell": 1}, "mean_difference": 0.025, "mean_absolute_difference_as_percent_of_the_mean_size": 27.4, "mean_absolute_difference_in_changes_between_members_as_percent_of_their_mean_size": null}}}, {"quantity": "the barrier, as the rise from the reactants to the highest of them, the top and the products, in eV", "methods_and_checks": ["Plane-wave PAW DFT. rev-vdW-DF2 made the structures and vibrations, from starts that learned potentials proposed, and r²SCAN+rVV10, optB88-vdW and RPBE are single points on those structures. optB88-vdW is close kin to rev-vdW-DF2, so their agreement shows little, and RPBE has no dispersion, so it binds large fragments too weakly. A star marks what is adsorbed. Each fragment is alone in its cell on a clean face, where a film that grows is crowded and rough. Energies are electronic, with no zero-point energy unless they say so. Against 15 barriers of small molecules on Ru, Rh, Ir and NiAl, derived from measurements (three are those of functionals that match molecular beams, one of them RPBE), the mean absolute error was 0.41 eV (46% of the mean size) in rev-vdW-DF2, 0.50 (55%) in r²SCAN+rVV10, 0.35 (39%) in optB88-vdW and 0.16 (18%) in RPBE. On average rev-vdW-DF2 put the 7 from the gas 0.56 eV (77%) too low, the 5 splittings on the surface 0.29 eV (31%) too low and the 3 recombinations 0.28 eV (22%) too high. In rev-vdW-DF2, 29 differences between them of over 0.2 eV (0.87 on average) were 58% off, and 86% had the right sign. So rev-vdW-DF2 missed our pass mark (0.2 eV and 25%, with differences under 50% off and 85% right in sign). RPBE met it. Trends between faces are barely tested. No measured case had a halogen, a precursor or a large ligand, or was on Mo or a silicide. In all 26 whole reactions that were checked against tabulated enthalpies (of metal halides, carbonyls and RuO₄), all four methods put the way from the gaseous precursor to the film too far uphill, by a mean 1.6 to 1.9 eV a molecule (47% to 57% of the mean size). Their spread doesn't show this error, and how it's shared among the steps is unknown."], "members": [{"member": "Al₃Ti(110)", "note": "On the lowest proposed path DFT couldn't converge this step's saddle, so the barrier is only an estimate, which may be too high or too low. Ti(CH3)Cl2* has a moment in r²SCAN+rVV10 that differs from rev-vdW-DF2's by over 2 μB, so that energy may include the slab's own magnetism. The top has a moment in r²SCAN+rVV10 that differs from rev-vdW-DF2's by over 2 μB, so that energy may include the slab's own magnetism.", "rev-vdW-DF2": 0.51, "r²SCAN+rVV10": 0.43, "optB88-vdW": 0.5, "RPBE": 0.73}, {"member": "γ-TiAl(110)", "note": "On the lowest proposed path DFT couldn't converge this step's saddle, so the barrier is only an estimate, which may be too high or too low. Ti(CH3)Cl2* has a moment, but r²SCAN+rVV10 would make the whole slab a magnet. So that method ran without spin, and its energy includes rev-vdW-DF2's change with spin, of -0.01 eV. Ti(CH3)Cl2* has a moment in RPBE that differs from rev-vdW-DF2's by over 2 μB, so that energy may include the slab's own magnetism.", "rev-vdW-DF2": 0.49, "r²SCAN+rVV10": 0.55, "optB88-vdW": 0.47, "RPBE": 0.58}], "agreement": {"margin": 0.05, "all methods but RPBE": {"on_each_member's_sign": {"agree": 2, "disagree": 0}, "on_each_pair's_order": {"agree": 0, "disagree": 0, "too_close_to_tell": 1}}, "all methods": {"on_each_member's_sign": {"agree": 2, "disagree": 0}, "on_each_pair's_order": {"agree": 0, "disagree": 1}}, "r²SCAN+rVV10 against rev-vdW-DF2": {"on_each_member's_sign": {"agree": 2, "disagree": 0}, "on_each_pair's_order": {"agree": 0, "disagree": 0, "too_close_to_tell": 1}, "mean_difference": -0.01, "mean_absolute_difference_as_percent_of_the_mean_size": 14.0, "mean_absolute_difference_in_changes_between_members_as_percent_of_their_mean_size": null}, "optB88-vdW against rev-vdW-DF2": {"on_each_member's_sign": {"agree": 2, "disagree": 0}, "on_each_pair's_order": {"agree": 0, "disagree": 0, "too_close_to_tell": 1}, "mean_difference": -0.015, "mean_absolute_difference_as_percent_of_the_mean_size": 3.0, "mean_absolute_difference_in_changes_between_members_as_percent_of_their_mean_size": null}, "RPBE against rev-vdW-DF2": {"on_each_member's_sign": {"agree": 2, "disagree": 0}, "on_each_pair's_order": {"agree": 0, "disagree": 0, "too_close_to_tell": 1}, "mean_difference": 0.155, "mean_absolute_difference_as_percent_of_the_mean_size": 31.0, "mean_absolute_difference_in_changes_between_members_as_percent_of_their_mean_size": null}}}]}